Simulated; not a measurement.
{"title": "Solution and diffusion of N in amorphous W₂C", "host": "amorphous W₂C", "guest": "N", "method": "Plane-wave PAW DFT in VASP 6.6.1, as means over periodic cells of 100 to 120 atoms that learned potentials quenched. The learned potential PET-MAD-S 1.6 mapped the guest's sites and hops. r²SCAN chose among them, and relaxed the lowest site and the highest saddle. PBEsol and RPBE are single points on those structures, scaled to their own volumes of the host, and may themselves prefer others. The searches, relaxations and vibrations used 400 eV, the k-point (¼, ¼, ¼), Gaussian smearing of 0.15 eV and, for most elements, cheaper PAW files. The final single points used 500 eV, a shifted 2×2×2 mesh and smearing of 0.1 eV, extrapolated to none, with the files C_GW_new, N_GW_new, W_sv. Atoms were moved without spin. r²SCAN's final run was repeated from starting moments for the glass alone, and for another structure if that or a rough test of its own gained over 0.01 eV. The lower counts, and the other methods have no spin. r²SCAN favours moments, so a few μB in a cell needn't mean that the real glass is magnetic. The potential's own forces on the glass alone were subtracted from it, and we added weak springs against the glass's rearrangements, which it puts too low. Sites and tops were ranked by DFT's single points, less the potential's estimate of their further relaxation, and it also chose the steps of DFT's relaxations. The highest saddle was converged on DFT's forces, has a negative curvature along its mode, and was relaxed to both sides. The energies of the other sites and tops are r²SCAN's single points at structures that the potential relaxed, and so are too high, and can lie over the converged saddle. The chain's neighbours and jumps are all the potential's, and its sample of places is spread evenly over the potential's ranking.", "lab_check": "This sort of case hasn't been checked against measurements. For H in metallic glasses, the same calculation mostly gave barriers that were too high, by 30 to 80%, and too low a D.", "known_errors": "Six cells with H, O or F were repeated in r²SCAN in four ways: on a 3×3×3 mesh, at 600 eV with more exact PAW files, relaxed on the final settings, and in a second program (our DFT code). The activation energy of diffusion moved by at most 0.08 eV or 6%, and the solution energy by at most 0.03 eV or 14% for H, and 0.11 eV or 3% for O and F. The search can err by more. A harder map, from another seed, changed neither energy in three cells with H. In six with O or F it left the solution energy alone, and changed the activation energy by −7 to +3%, or once by −13% through a fall of the glass's own. In three with Cl it moved the solution energy by −0.9 to +0.2 eV (up to 70%), and the activation energy by −8 to +39%. Relaxing four more sites in DFT gave a lower total energy in 2 of 12 cells with O or F, by 8 and 24% of the activation energy, perhaps through falls of the glass's own. No other guest had these tests. They came before a further search, with the guest in each host atom's place, which a cell names if it had it. Between the cells of one glass, the activation energy of diffusion has a standard deviation of about 15%. The solution energy's is 0.06 eV for H in alloys and 0.2 eV in nitrides and carbides (of a typical 0.4 eV), 0.2 to 0.3 eV for N, O and F (about 10%), 0.3 to 0.4 eV for B, C and Cl (35 to 50%), and 0.2, 0.45 and 0.7 eV for He, S and Ar (about 20%). Br's is 0.7 eV, as large as its typical value. A smaller difference between two hosts may be chance.", "the_host": {"cells": "3 periodic cells with no surface, chosen from four or five for a low energy and no strong Bragg peak, though so small a cell can be partly ordered or demixed. Learned potentials quenched them from the melt (NEP89, under 1 GPa, at about 200 and 800 K/ps). The learned PET-MAD-S 1.6 annealed each briefly and kept whichever of 510 or more local disturbances, swaps of unlike atoms among them, lowered it, and r²SCAN relaxed it to about zero stress, in our DFT code, which also gave its density and modulus. Such a glass can still settle further, and a deposited film can be more porous, less pure or crystalline.", "atoms_in_a_cell": {"C": 36, "W": 72}, "density_g_cm3": 16.52, "rough_bulk_modulus_GPa": 310.0}, "definitions": "The guest is one added, neutral atom in a cell of fixed size. No atom is taken out, so a slow reaction with the film could end lower. Its solution energy is that of the lowest site found, over the glass and one atom's share of N₂ gas, in the same method. The activation energy of permeation is that of the highest saddle on the lowest chain of hops found that repeats without end, in whichever direction is easiest, from the same zero, and can be negative. That of diffusion is the difference of the two. Both are for a dilute guest that has found the lowest site, with no pores, surfaces or other guests, and none of the three includes vibrations. A chain restores the glass once in each period, so any easier way that leaves it changed, as by trading places with its atoms, is missed. Sites at which the potential shows that the glass has had a fall of its own aren't used. Where DFT still finds that the glass's moves at the site or the saddle lower it without the guest, that energy counts from the lower glass. The guest's own damage can hide such a fall, and none is taken out of the total energies of the chain and the other places. Vibrations are the guest's own, harmonic, with the host held, and at the saddle the two highest count. All three can be real there, since the unstable mode also moves the host. A zero-point term is to be added to its energy. D can be off by several orders of magnitude, and by most when cold. It's the chain's mean squared jump times the quantum harmonic rate from the lowest site over the highest saddle, with no tunnelling, no other sites filled and no other saddles. Its mean over the cells is geometric. A partial volume comes from the rise in pressure and the host's rough bulk modulus, and so does the estimated change at a relaxed volume, which isn't included in any value. Neighbours are at most 15% farther than the nearest atom, or 28% once each distance is divided by the sum of the two covalent radii. atoms_near gives the x, y and z from the guest, in Å, of the atoms within 3.4 Å. Charges are Bader's.", "means_over_the_cells": {"solution_energy_eV": {"r²SCAN": -1.19, "PBEsol": -1.32, "RPBE": -0.67}, "activation_energy_of_permeation_eV": {"r²SCAN": 1.52, "PBEsol": 1.2, "RPBE": 1.86}, "activation_energy_of_diffusion_eV": {"r²SCAN": 2.7, "PBEsol": 2.52, "RPBE": 2.53}, "zero-point_terms_eV": {"r²SCAN": {"solution_energy": 0.03, "activation_energy_of_permeation": 0.0, "activation_energy_of_diffusion": -0.03}}, "log10_of_D_in_m²_per_s": {"25 °C": {"r²SCAN": -52.0, "PBEsol": -48.9, "RPBE": -49.0, "spread": 3.1}, "100 °C": {"r²SCAN": -42.8, "PBEsol": -40.4, "RPBE": -40.4, "spread": 2.4}, "400 °C": {"r²SCAN": -26.6, "PBEsol": -25.2, "RPBE": -25.3, "spread": 1.4}}, "log10_of_the_ideal_gas's_pressure_in_bar_that_half_fills_the_lowest_site": {"25 °C": {"r²SCAN": -30.8, "PBEsol": -35.2, "RPBE": -13.2, "spread": 22.0}, "100 °C": {"r²SCAN": -22.7, "PBEsol": -26.3, "RPBE": -8.7, "spread": 17.6}, "400 °C": {"r²SCAN": -8.5, "PBEsol": -10.5, "RPBE": -0.7, "spread": 9.8}}}, "methods_agree_on_the_sign_of": {"solution_energy": true, "activation_energy_of_permeation": true}, "methods'_spread_as_a_%_of_the_activation_energy_of_diffusion": 7, "by_cell": {"cell 1": {"search": "On the potential, 220 starts, 100 shakes of the lower sites and 321 rough paths gave sites at 159 places over 1 Å apart, and 16 saddles. No saddles were found to join 6 of the paths that were refined, which count by their highest points. Of its 227 minima, 20 weren't used, as the glass there had made a move that, on the potential, also lowers it without the guest. In its further search for the lowest site, 1091 starts had the guest in a host atom's place, and that atom in a hole beside it.", "solution_energy_eV": {"PBEsol": -0.93, "RPBE": -0.35}, "activation_energy_of_permeation_eV": {"r²SCAN": 1.4, "PBEsol": 1.18, "RPBE": 1.76}, "activation_energy_of_diffusion_eV": {"r²SCAN": 2.28, "PBEsol": 2.11, "RPBE": 2.11}, "r²SCAN": {"lowest_site": {"neighbours_Å": "W 1.99, W 2.00, W 2.01, W 2.15, W 2.22", "charge_e": -1.5, "cell's_moment_μB": {"with_the_guest": 0.0, "glass_alone": 0.0}, "wavenumbers_per_cm": "477, 596, 799", "partial_volume_Å³": 8.0, "estimated_change_at_a_relaxed_volume_eV": -0.1, "host's_largest_move_Å": "C 2.17", "without_the_guest": "the glass relaxes to another state, at +0.16 eV on the searches' settings", "atoms_near": "W 1.60 0.95 -0.70; W -1.68 -0.67 0.85; W 1.18 -1.39 0.87; W 0.11 1.35 1.66; W -1.12 0.72 -1.78; C -2.82 0.35 -0.48; C 0.05 -0.64 -2.89; C 1.04 -0.58 2.77; C -1.96 -2.49 0.01; C 0.81 -2.87 -1.08; W -0.15 3.24 -0.32; W 2.03 -1.47 -2.08"}, "highest_saddle": {"neighbours_Å": "W 1.88, W 1.96, W 2.15, W 2.16", "charge_e": -1.43, "cell's_moment_μB": {"with_the_guest": 0.0, "glass_alone": 0.0}, "wavenumbers_per_cm": "218, 382, 949", "partial_volume_Å³": 8.3, "estimated_change_at_a_relaxed_volume_eV": -0.11, "host's_largest_move_Å": "W 0.32", "without_the_guest": "the glass relaxes back", "atoms_near": "W -1.00 -1.51 0.51; W 1.45 1.30 -0.14; W -1.34 0.39 -1.63; W 1.25 -0.95 -1.48; C 0.85 1.03 2.08; C 0.57 1.13 -2.21; W -2.03 1.46 0.68; W 1.25 -0.95 2.08; W -0.21 3.11 -1.33"}, "total_energies_over_the_lowest_site's_on_the_searches'_settings_eV": {"an_even_sample_of_the_places": [["5 W", 1.15], ["5 W", 1.19], ["4 W", 1.59], ["4 W", 2.06], ["4 W", 2.11], ["1 C, 3 W", 2.58], ["1 C, 3 W", 2.62], ["1 C, 4 W", 3.36], ["1 C, 4 W", 3.56], ["1 C, 4 W", 4.38]], "one_period_of_the_chain": [{"from": "6 W", "site_eV": 1.26, "jump_Å": 2.1, "through": "4 W", "converged_saddle_eV": 2.16}, {"from": "5 W", "site_eV": 2.26, "jump_Å": 0.7, "through": "4 W", "converged_saddle_eV": 2.12}, {"from": "4 W", "site_eV": 1.95, "jump_Å": 1.1, "through": "4 W", "top_eV": 2.17}, {"from": "5 W", "site_eV": 1.6, "jump_Å": 0.2, "through": "5 W", "top_eV": 1.56}, {"from": "5 W", "site_eV": 1.42, "jump_Å": 2.1, "through": "4 W", "top_eV": 2.34}, {"from": "6 W", "site_eV": 1.44, "jump_Å": 2.8, "through": "4 W", "rough_path's_top_eV": 2.02}, {"from": "5 W", "site_eV": 1.36, "jump_Å": 0.1, "through": "5 W", "top_eV": 1.52}, {"from": "5 W", "site_eV": 1.05, "jump_Å": 2.4, "through": "4 W", "top_eV": 1.97}, {"from": "5 W", "site_eV": 1.08, "jump_Å": 0.8, "through": "4 W", "top_eV": 1.25}, {"from": "5 W", "site_eV": 1.17, "jump_Å": 2.7, "through": "3 W", "converged_saddle_eV": 1.67}, {"from": "5 W", "site_eV": 1.06, "jump_Å": 2.6, "through": "4 W", "rough_path's_top_eV": 2.04}]}}}, "cell 2": {"search": "On the potential, 220 starts, 100 shakes of the lower sites and 340 rough paths gave sites at 164 places over 1 Å apart, and 37 saddles. No saddles were found to join 14 of the paths that were refined, which count by their highest points. In its further search for the lowest site, 1075 starts had the guest in a host atom's place, and that atom in a hole beside it.", "solution_energy_eV": {"r²SCAN": -1.29, "PBEsol": -1.43, "RPBE": -0.73}, "activation_energy_of_permeation_eV": {"r²SCAN": 1.49, "PBEsol": 1.1, "RPBE": 1.83}, "activation_energy_of_diffusion_eV": {"r²SCAN": 2.78, "PBEsol": 2.52, "RPBE": 2.56}, "r²SCAN": {"lowest_site": {"neighbours_Å": "W 2.05, W 2.05, W 2.06, W 2.09, W 2.13", "charge_e": -1.55, "cell's_moment_μB": {"with_the_guest": 0.0, "glass_alone": 0.0}, "wavenumbers_per_cm": "498, 618, 682", "partial_volume_Å³": 6.7, "estimated_change_at_a_relaxed_volume_eV": -0.08, "host's_largest_move_Å": "W 0.31", "without_the_guest": "the glass relaxes back", "atoms_near": "W 0.06 -1.85 0.90; W -0.19 1.78 1.01; W -0.10 -0.88 -1.86; W -2.08 0.15 0.04; W 2.11 0.05 -0.30; C 1.73 2.01 -0.25; C -1.94 0.03 -2.02; C 2.49 -0.12 1.83; C -0.91 -1.67 2.66; C 0.92 0.80 -3.12"}, "highest_saddle": {"neighbours_Å": "C 1.84, W 2.05, W 2.07, W 2.11, W 2.13, W 2.59", "charge_e": -1.28, "cell's_moment_μB": {"with_the_guest": 0.0, "glass_alone": 0.0}, "wavenumbers_per_cm": "342i, 574, 619", "partial_volume_Å³": 5.3, "estimated_change_at_a_relaxed_volume_eV": -0.06, "host's_largest_move_Å": "C 1.04", "without_the_guest": "the glass relaxes to another state, at +0.01 eV on the searches' settings", "atoms_near": "C -0.80 1.07 1.27; W 1.86 0.36 -0.78; W -1.14 0.61 -1.62; W -1.51 -1.09 1.00; W 1.03 -0.06 1.86; C 0.67 -0.66 -2.31; W -0.35 -2.17 -1.36; C 2.36 1.27 1.10; W -2.63 1.67 0.45; W 0.57 -2.94 1.19; C -0.10 2.50 -2.16; W 2.80 -1.84 0.22"}, "total_energies_over_the_lowest_site's_on_the_searches'_settings_eV": {"an_even_sample_of_the_places": [["5 W", 1.2], ["5 W", 2.11], ["1 C, 4 W", 2.1], ["1 C, 5 W", 2.6], ["1 C, 4 W", 2.94], ["4 W", 3.17], ["1 C, 4 W", 3.36], ["1 C, 3 W", 3.76], ["1 C, 4 W", 3.55], ["1 C, 4 W", 4.49]], "one_period_of_the_chain": [{"from": "6 W", "site_eV": 1.15, "jump_Å": 3.1, "through": "1 C, 3 W", "converged_saddle_eV": 2.56}, {"from": "1 C, 4 W", "site_eV": 2.43, "jump_Å": 1.1, "through": "5 W", "top_eV": 2.4}, {"from": "5 W", "site_eV": 1.56, "jump_Å": 1.1, "through": "3 W", "top_eV": 2.14}, {"from": "3 W", "site_eV": 2.07, "jump_Å": 0.1, "through": "3 W", "top_eV": 2.07}, {"from": "3 W", "site_eV": 1.86, "jump_Å": 1.5, "through": "3 W", "top_eV": 1.88}, {"from": "5 W", "site_eV": 0.18, "jump_Å": 0.1, "through": "5 W", "top_eV": 0.83}, {"from": "5 W", "site_eV": 0.38, "jump_Å": 1.8, "through": "4 W", "top_eV": 1.72}, {"from": "5 W", "site_eV": 0.9, "jump_Å": 1.7, "through": "4 W", "rough_path's_top_eV": 1.87}, {"from": "4 W", "site_eV": 1.86, "jump_Å": 1.2, "through": "5 W", "rough_path's_top_eV": 1.92}, {"from": "5 W", "site_eV": 1.91, "jump_Å": 1.6, "through": "4 W", "top_eV": 2.37}, {"from": "5 W", "site_eV": 1.03, "jump_Å": 1.8, "through": "3 W", "top_eV": 2.19}]}}}, "cell 3": {"search": "On the potential, 220 starts, 100 shakes of the lower sites and 681 rough paths gave sites at 173 places over 1 Å apart, and 59 saddles. No saddles were found to join 20 of the paths that were refined, which count by their highest points. In its further search for the lowest site, 1096 starts had the guest in a host atom's place, and that atom in a hole beside it.", "solution_energy_eV": {"r²SCAN": -1.39, "PBEsol": -1.6, "RPBE": -0.92}, "activation_energy_of_permeation_eV": {"r²SCAN": 1.65, "PBEsol": 1.33, "RPBE": 1.99}, "activation_energy_of_diffusion_eV": {"r²SCAN": 3.05, "PBEsol": 2.93, "RPBE": 2.91}, "r²SCAN": {"lowest_site": {"neighbours_Å": "W 2.02, W 2.05, W 2.07, W 2.13, W 2.55", "charge_e": -1.49, "cell's_moment_μB": {"with_the_guest": 0.0, "glass_alone": 0.0}, "wavenumbers_per_cm": "405, 498, 621", "partial_volume_Å³": 5.9, "estimated_change_at_a_relaxed_volume_eV": -0.07, "host's_largest_move_Å": "C 2.59", "without_the_guest": "the glass relaxes to another state, at -0.01 eV on the searches' settings", "atoms_near": "W -1.24 1.59 -0.09; W 0.51 -0.43 1.94; W 1.55 1.18 -0.69; W 1.02 -1.73 -0.70; W -1.28 -1.98 0.95; C -0.90 -2.47 -1.05; C -0.48 -0.39 -3.13"}, "highest_saddle": {"neighbours_Å": "W 2.04, W 2.05, W 2.07, W 2.32, W 2.37, W 2.56", "charge_e": -1.44, "cell's_moment_μB": {"with_the_guest": 0.0, "glass_alone": 0.0}, "wavenumbers_per_cm": "251i, 594, 661", "partial_volume_Å³": 5.8, "estimated_change_at_a_relaxed_volume_eV": -0.07, "host's_largest_move_Å": "C 0.67", "without_the_guest": "the glass relaxes to another state, at +0.05 eV on the searches' settings", "atoms_near": "W 0.30 0.25 -2.01; W -0.61 1.17 1.57; W 1.60 -0.89 0.95; W -2.29 -0.37 -0.15; W -0.45 -2.23 -0.67; C 1.64 -1.54 -1.05; C -1.85 1.61 -0.44; W 1.91 1.67 -0.31; C 0.65 -0.17 2.83; C 0.52 -2.81 1.26; C -2.58 0.28 1.93; C 3.26 0.22 0.37"}, "total_energies_over_the_lowest_site's_on_the_searches'_settings_eV": {"an_even_sample_of_the_places": [["5 W", 1.44], ["5 W", 1.7], ["4 W", 2.2], ["1 C, 4 W", 2.43], ["1 C, 4 W", 2.83], ["1 C, 3 W", 2.99], ["1 C, 5 W", 3.29], ["1 C, 4 W", 3.92], ["1 C, 4 W", 4.51], ["1 C, 4 W", 4.5]], "one_period_of_the_chain": [{"from": "5 W", "site_eV": 1.96, "jump_Å": 1.8, "through": "6 W", "converged_saddle_eV": 2.96}, {"from": "4 W", "site_eV": 1.97, "jump_Å": 2.0, "through": "4 W", "top_eV": 2.73}, {"from": "5 W", "site_eV": 1.45, "jump_Å": 3.1, "through": "5 W", "rough_path's_top_eV": 1.93}, {"from": "5 W", "site_eV": 1.46, "jump_Å": 1.4, "through": "3 W", "top_eV": 2.5}, {"from": "4 W", "site_eV": 2.13, "jump_Å": 0.5, "through": "5 W", "top_eV": 2.27}, {"from": "5 W", "site_eV": 2.29, "jump_Å": 1.9, "through": "4 W", "converged_saddle_eV": 2.93}, {"from": "6 W", "site_eV": 2.04, "jump_Å": 1.8, "through": "5 W", "top_eV": 2.46}, {"from": "4 W", "site_eV": 2.54, "jump_Å": 1.5, "through": "5 W", "top_eV": 2.86}, {"from": "4 W", "site_eV": 2.58, "jump_Å": 0.3, "through": "4 W", "top_eV": 2.97}, {"from": "4 W", "site_eV": 2.68, "jump_Å": 2.1, "through": "3 W", "converged_saddle_eV": 2.8}, {"from": "4 W", "site_eV": 1.92, "jump_Å": 0.8, "saddle": "none on the potential"}, {"from": "1 C, 6 W", "site_eV": 2.49, "jump_Å": 1.0, "through": "4 W", "top_eV": 2.98}, {"from": "4 W", "site_eV": 2.94, "jump_Å": 1.9, "through": "3 W", "rough_path's_top_eV": 2.82}, {"from": "5 W", "site_eV": 1.92, "jump_Å": 0.3, "through": "5 W", "top_eV": 2.31}]}}}}, "doubts": ["Some of these results are doubtful; see the notes after them."], "notes_on_the_results": {"doubts": ["In cell 1, at the lowest site one of the host's C atoms has moved 2.2 Å, to another place. The search can miss lower sites of that sort, and the way to this one wasn't calculated.", "In cell 1, a site of the chain moved over 1 Å from all its sites when DFT relaxed it, so the chain may not join there as it does on the potential.", "In cell 3, at the lowest site one of the host's C atoms has moved 2.6 Å, to another place. The search can miss lower sites of that sort, and the way to this one wasn't calculated."]}, "run_times": ["r²SCAN relaxation of the glass alone, in VASP, 3 runs (108 atoms): 370 to 454 s each on 16 vCPUs (AMD EPYC, Intel Xeon).", "a map of the guest's sites and hops on the learned potential PET-MAD-S 1.6, 3 runs (109 atoms): 2,906 to 5,123 s each on 32 vCPUs (AMD EPYC, Intel Xeon).", "r²SCAN single points, relaxations and vibrations at the guest's sites, in VASP, 6 runs (109 atoms): 496 to 2,501 s each on 32 vCPUs (AMD EPYC, Intel Xeon).", "final r²SCAN single point without spin, in VASP, 10 runs (108 to 109 atoms): 852 to 1,468 s each on 32 vCPUs (AMD EPYC, Intel Xeon).", "final r²SCAN single point with spin, in VASP, 3 runs (108 atoms): 1,784 to 2,556 s each on 32 vCPUs (AMD EPYC).", "r²SCAN single points with and without spin, in VASP, 7 runs (109 atoms): 383 to 666 s each on 16 vCPUs (AMD EPYC, Intel Xeon).", "final PBEsol single point without spin, in VASP, 10 runs (108 to 109 atoms): 358 to 1,262 s each on 32 vCPUs (AMD EPYC).", "final RPBE single point without spin, in VASP, 10 runs (108 to 109 atoms): 480 to 1,096 s each on 32 vCPUs (AMD EPYC, Intel Xeon).", "r²SCAN relaxation of the glass with its guest taken out, in VASP, 16 runs (108 atoms): 482 to 1,642 s each on 16 vCPUs (AMD EPYC, Intel Xeon).", "r²SCAN single points, saddles and vibrations along the guest's chains of hops, in VASP, 3 runs (109 atoms): 6,367 to 12,690 s each on 32 vCPUs (AMD EPYC, Intel Xeon).", "the guest in the host's atoms' places, on the learned potential PET-MAD-S 1.6, 3 runs (109 atoms): 1,097 to 1,427 s each on 32 vCPUs (Intel Xeon).", "r²SCAN single points of the guest's gas or crystal, in VASP (2 atoms): 238 s on 16 vCPUs (Intel Xeon).", "PBEsol single points of the guest's gas or crystal, in VASP (2 atoms): 214 s on 16 vCPUs (AMD EPYC).", "RPBE single points of the guest's gas or crystal, in VASP (2 atoms): 328 s on 16 vCPUs (AMD EPYC)."]}